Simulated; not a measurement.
{"formula": "Ta2Te3S", "space_group": "P-1", "property": "relaxed structure and formation energy", "method": {"name": "r²SCAN+rVV10", "program": "dft", "known_error": "On layered crystals in our tests, it missed measured formation enthalpies by 0.08 eV per atom and volumes by 1.9% on average. Its competing phases and elements may have used any of our builds. Put on one zero, their energies agreed within 0.13 meV per atom in nine of ten, but about one magnetic run in fifty ended in another state."}, "notes": ["The values with spin–orbit coupling rest on a further run, with no atom moved. All the others leave it out.", "The hull is built from a list of measured and predicted phases of these elements, in the same method. Most of those were relaxed by a learned potential and then loosely by DFT, which in a few left the potential's cell as it was.", "In our tests the cohesive energies of 22 transition metals missed by 0.4 eV per atom on average, and a compound carries its elements' errors in proportion.", "The states at the Fermi level are averaged over about 0.1 eV.", "A label such as Ta1 counts that element's sites, in the structure's order.", "The formation energy is relative to bcc Ta, trigonal Te and orthorhombic S₈.", "Our list of phases has no other structure of this formula, so none was compared."], "caution": "Some of these results are doubtful; see the notes after them.", "values": {"formation_energy_eV_per_atom": -0.59, "energy_above_hull_meV_per_atom": 51, "cohesive_energy_eV_per_atom": 5.13, "band_gap_eV": 0.0, "states_at_fermi_level_per_eV_per_atom": 0.36, "unenhanced_sommerfeld_coefficient_mJ_per_K2_per_mol_of_atoms": 0.86, "density_g_per_cm3": 8.45, "volume_Å3_per_atom": 25.44, "magnetic_order": "none", "formation_energy_with_spin_orbit_eV_per_atom": -0.59, "band_gap_with_spin_orbit_eV": 0.0, "states_at_fermi_level_with_spin_orbit_per_eV_per_atom": 0.37, "dimensions_of_bonding": 2, "is_polar": false, "nearest_neighbours_Å": {"Ta–S": 2.42, "Ta–Te": 2.75}, "neighbours": {"Ta1": "2 S at 2.42 and 2.44 Å (100° apart), 4 Te (1 at 2.75, 2 at 2.85 and 1 at 2.93 Å) and 4 Ta at 3.06 to 3.52 Å [TaS₂Te₄ octahedron, angles 76 to 107°]", "Ta2": "1 S at 2.42 Å, 5 Te at 2.75 to 2.92 Å and 4 Ta (2 at 3.03 to 3.06 and 2 at 3.48 to 3.52 Å) [TaSTe₅ octahedron, angles 75 to 113°]", "Te1": "3 Ta (2 at 2.75 and 1 at 2.77 Å)", "Te2": "3 Ta (1 at 2.85, 1 at 2.86 and 1 at 2.93 Å)", "Te3": "3 Ta (1 at 2.83, 1 at 2.85 and 1 at 2.92 Å)", "S": "3 Ta (2 at 2.42 and 1 at 2.44 Å)"}, "lowest_mixture_of_other_formulas": [{"formula": "TaTe2", "space_group": "C2/m", "share_of_atoms": 0.65, "formation_energy_eV_per_atom": -0.428, "structure_is_from": "the Materials Project"}, {"formula": "Ta3S5", "space_group": "P1", "share_of_atoms": 0.267, "formation_energy_eV_per_atom": -1.266, "structure_is_by_analogy": true}, {"formula": "TaTe4", "space_group": "P4/ncc", "share_of_atoms": 0.083, "formation_energy_eV_per_atom": -0.297, "structure_is_from": "the Materials Project"}], "energy_above_that_mixture_meV_per_atom": 51}, "structure": {"cell": {"a": 6.996, "b": 7.31, "c": 7.463, "alpha": 79.81, "beta": 117.84, "gamma": 115.18}, "sites": [["Ta", "2i", 0.0264, 0.4908, 0.3048], ["Ta", "2i", 0.4698, 0.5043, 0.6873], ["Te", "2i", 0.1916, 0.1879, 0.4048], ["Te", "2i", 0.2742, 0.7407, 0.0797], ["Te", "2i", 0.2363, 0.27, 0.926], ["S", "2i", 0.2726, 0.7347, 0.5891]], "relaxed_in": "r²SCAN+rVV10", "before_relaxation": {"source": "a calculated one from the Open Quantum Materials Database", "space_group": "P-1", "cell": {"a": 7, "b": 7.252, "c": 7.499, "alpha": 92.93, "beta": 117.78, "gamma": 103.18}, "sites": [["Ta", "2i", 0.026, 0.4931, 0.3072], ["Ta", "2i", 0.47, 0.5075, 0.6906], ["Te", "2i", 0.2332, 0.2002, 0.3572], ["Te", "2i", 0.2377, 0.7252, 0.1147], ["Te", "2i", 0.2659, 0.273, 0.8871], ["S", "2i", 0.2433, 0.7299, 0.6294]]}}, "notes_on_the_results": {"notes": ["DFT reaches this structure both by itself and after a learned potential has taken the relaxation's first steps. No distortion of lower symmetry was looked for, except any that an order of spins or orbitals brings, so the crystal may be unstable against one.", "The crystal's relaxation moved far from the starting structure.", "Through its 4 Te and 2 S, Ta1 shares edges with 6 Ta. Through its 5 Te and 1 S, Ta2 shares edges with 6 Ta.", "The strongest bonds, judged by their lengths, form layers, and the shortest contact between those is Te–S at 3.53 Å.", "No lower state came from starting with parallel or opposed spins."]}, "run_times": {"relaxation_and_ground_state": ["The learned potential PET-MAD, first guess at the structure, which DFT may not use (12 atoms): 14 s on 4 vCPUs (AMD EPYC).", "r²SCAN+rVV10 single point, 13 runs: from 10 s (12 atoms, 5×5×5 k-mesh, light settings) to 32 s (12 atoms, 5×5×5 k-mesh, spin-polarised, light settings) on 16 vCPUs, summing to 4.1 min.", "r²SCAN+rVV10 relaxation, 6 runs (12 atoms): from 14 s (48 k-points, 7 steps) to 68 s (140 k-points, 15 steps) on 16 vCPUs (AMD EPYC), summing to 3.6 min.", "r²SCAN+rVV10 single point with band energies (12 atoms, 180 k-points, bands at 454 k-points): 31 s on 16 vCPUs (AMD EPYC).", "r²SCAN+rVV10 single point with density of states (12 atoms, 80 k-points, 640-point k-mesh for the density of states): 21 s on 16 vCPUs (AMD EPYC).", "r²SCAN+rVV10+SOC single point with density of states (12 atoms, 80 k-points, 640-point k-mesh for the density of states): 1.7 min on 16 vCPUs (AMD EPYC).", "Together these used 2.7 vCPU-hours."]}}